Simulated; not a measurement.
{"formula": "Nd6N3S4Cl", "space_group": "Pnma", "property": "effective masses", "method": {"name": "r²SCAN without spin–orbit coupling or phonons, as the bare bands' conductivity masses, averaged over each edge's carriers at 300 K", "program": "Our DFT code and BoltzTraP2 26.3.1"}, "notes": ["A carrier's mass is the harmonic mean over directions.", "The distance to the next band is the least at one k-point, among the states within 0.1 eV of the edge.", "Real 4f levels, which are left out, can lie within the gap, and then take the place of a band edge.", "Spin–orbit coupling splits a degenerate valence top, and can make the holes' density-of-states mass lighter.", "Coordinates of k are in the reciprocal axes of the conventional cell.", "The remaining notes are on the crystal's structure and ground state.", "Nd is calculated as trivalent, with its 4f electrons held in the core, so their moment and levels are left out. Its PAW file is pslibrary's, regenerated with an added f projector that was set by agreement with VASP.", "The gap in r²SCAN is typically 20 to 30% too narrow, by our tests."], "caution": "Some of these results are doubtful; see the notes after them.", "structure": {"cell": {"a": 11.751, "b": 4.02, "c": 26.696}, "sites": [["Nd", "4c", 0.0548, 0.25, 0.1912], ["Nd", "4c", 0.0567, 0.25, 0.9259], ["Nd", "4c", 0.0885, 0.25, 0.4597], ["Nd", "4c", 0.1166, 0.25, 0.7054], ["Nd", "4c", 0.2658, 0.25, 0.0655], ["Nd", "4c", 0.2653, 0.25, 0.3311], ["N", "4c", 0.3876, 0.25, 0.2602], ["N", "4c", 0.402, 0.25, 0.0097], ["N", "4c", 0.4395, 0.25, 0.3759], ["S", "4c", 0.2851, 0.25, 0.8968], ["S", "4c", 0.3175, 0.25, 0.6413], ["S", "4c", 0.3545, 0.25, 0.5071], ["S", "4c", 0.4565, 0.25, 0.1348], ["Cl", "4c", 0.368, 0.25, 0.7678]], "relaxed_in": "r²SCAN", "starting_structure": "a calculated one from the Materials Project"}, "values": {"electron_mass_mₑ": 1.6, "electron_masses_by_direction_mₑ": {"along b": 0.9, "along a": 2.1, "along c": 3.0}, "electron_density_of_states_mass_mₑ": 1.6, "effective_density_of_conduction_states_at_300_K_per_cm3": 5e+19, "conduction_bottom_at": "Γ", "distance_to_the_next_conduction_band_eV": 0.0, "hole_mass_mₑ": 7.1, "hole_masses_by_direction_mₑ": {"along b": 2.9, "along a": 26, "along c": 26}, "hole_density_of_states_mass_mₑ": 9.1, "effective_density_of_valence_states_at_300_K_per_cm3": 6.9e+20, "valence_top_at": "zone-boundary point k = (0, 0.5, 0)", "distance_to_the_next_valence_band_eV": 0.0}, "ground_state": {"method": "r²SCAN", "program": "our DFT code", "energy_above_hull_meV_per_atom": 59, "magnetic_order_without_4f_moments": "none"}, "notes_on_the_results": {"notes": ["Two bands meet at the valence top, to within 5 meV."], "on_the_method": {"known_error": "We have no test on bands as narrow as its holes', whose masses depend strongly on the functional, and whose real carriers often hop as small polarons."}}, "run_times": {"this_property": ["Our DFT code, r²SCAN single point with band energies, 7 runs (56 atoms, 10 k-points): from 16 s (bands at 18 k-points) to 8.6 min (bands at 320 k-points) on 16 vCPUs, summing to 15 min.", "BoltzTraP2, band interpolation and Boltzmann transport (56 atoms, 16 bands, 221 irreducible k-points): 4 s on 4 vCPUs (Intel Xeon).", "Together these used 4.0 vCPU-hours."]}}